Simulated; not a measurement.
{"formula": "LiSrB3S6", "space_group": "Cc", "property": "Seebeck coefficient against doping and temperature", "of": {"carriers": "electrons"}, "method": {"name": "Boltzmann equation at a constant relaxation time, on r²SCAN's bands with spin–orbit coupling", "program": "The DFT code and BoltzTraP2 26.3.1", "known_error": "In our only tests with gaps over 1 eV in r²SCAN, on three oxides and TiCoSb, whose gaps reach 2.2 eV, it fell short of all 14 measured coefficients, typically by a third."}, "notes": ["BoltzTraP2 interpolated the bands from 106 k-points that symmetry leaves distinct, and misses further points near the edges by about 1 meV.", "Each mass is that of one parabolic band with as many electrons and the same conductivity or Seebeck coefficient.", "The values without an axis are for grains of all orientations side by side. In so low a symmetry the axes are the conductivity's principal ones, which are found anew at each doping and temperature.", "While one sign of carrier conducts, the coefficient depends on how the relaxation time changes with energy, and not on its length. The second set of values has scattering in proportion to the density of states, which in doped crystals missed measurements by more, nearly always falling short, and sometimes had the wrong sign.", "The highest power factor is sought among the dopings of 10¹⁷ to 10²¹ per cm³ that give the coefficient the carriers' own sign, and leave the Fermi level within 0.5 eV of the gap.", "Doping only moves the Fermi level in the static crystal's bands, which is crude at 10²¹ per cm³. Phonon drag and polarons are left out, and whether the crystal can be so doped or so heated isn't calculated.", "The remaining notes are on the crystal's structure and ground state.", "The gap in r²SCAN is typically 20 to 30% too narrow, by our tests."], "values": {"net_doping_per_cm3": [1e+18, 1e+19, 1e+20, 1e+21], "seebeck_coefficient_microvolt_per_K": {"300 K": [-691, -493, -294, -94], "600 K": [-739, -541, -342, -141], "900 K": [-767, -569, -370, -170]}, "seebeck_coefficient_with_scattering_by_density_of_states_microvolt_per_K": {"300 K": [-648, -450, -253, -69], "600 K": [-725, -526, -328, -136], "900 K": [-768, -570, -372, -178]}, "seebeck_coefficient_by_axis_microvolt_per_K": {"best conducting": {"300 K": [-684, -485, -287, -85], "600 K": [-734, -535, -337, -136], "900 K": [-764, -566, -367, -168]}, "second": {"300 K": [-696, -498, -300, -104], "600 K": [-742, -544, -345, -142], "900 K": [-766, -567, -368, -166]}, "third": {"300 K": [-703, -504, -305, -99], "600 K": [-747, -548, -349, -149], "900 K": [-778, -580, -381, -182]}}, "conductivity_over_relaxation_time_1e18_per_ohm_m_s": {"300 K": [0.0068, 0.067, 0.65, 4.8], "600 K": [0.0036, 0.036, 0.35, 2.8], "900 K": [0.0025, 0.025, 0.24, 2.1]}, "conductivity_over_relaxation_time_by_axis_1e18_per_ohm_m_s": {"best conducting": {"300 K": [0.01, 0.1, 0.98, 6.8], "600 K": [0.0051, 0.051, 0.5, 4.0], "900 K": [0.0034, 0.034, 0.34, 2.9]}, "second": {"300 K": [0.0066, 0.066, 0.64, 4.9], "600 K": [0.0036, 0.036, 0.36, 3.0], "900 K": [0.0025, 0.025, 0.25, 2.1]}, "third": {"300 K": [0.0035, 0.035, 0.35, 2.6], "600 K": [0.002, 0.02, 0.2, 1.6], "900 K": [0.0014, 0.014, 0.14, 1.2]}}, "fermi_level_above_the_conduction_band_bottom_eV": {"300 K": [-0.16, -0.1, -0.04, 0.03], "600 K": [-0.37, -0.25, -0.13, 0.0], "900 K": [-0.6, -0.42, -0.24, -0.05]}, "conductivity_mass_in_electron_masses": {"300 K": [4.2, 4.2, 4.3, 5.9], "600 K": [7.8, 7.9, 8.0, 9.9], "900 K": [11, 11, 12, 14]}, "seebeck_mass_in_electron_masses": {"300 K": [4.6, 4.6, 4.5, 3.3], "600 K": [3.4, 3.3, 3.3, 2.8], "900 K": [2.8, 2.8, 2.7, 2.5]}, "highest_power_factor_over_relaxation_time_1e10_W_per_m_K2_s": {"300 K": 7.3, "600 K": 6.5, "900 K": 6.2}, "doping_at_that_power_factor_per_cm3": {"300 K": 3e+20, "600 K": 5e+20, "900 K": 7e+20}, "seebeck_coefficient_at_that_power_factor_microvolt_per_K": {"300 K": -195, "600 K": -198, "900 K": -200}, "gap_of_these_bands_eV": 3.23}, "structure": {"cell": {"a": 15.004, "b": 8.747, "c": 7.938, "beta": 116.83}, "sites": [["Li", "4a", 0, 0.1065, 0], ["Sr", "4a", 0.1612, 0.3802, 0.4601], ["B", "4a", 0.2007, 0.0387, 0.8903], ["B", "4a", 0.3268, 0.3201, 0.9063], ["B", "4a", 0.4226, 0.0068, 0.9948], ["S", "4a", 0.0296, 0.392, 0.0381], ["S", "4a", 0.0872, 0.0488, 0.3564], ["S", "4a", 0.2043, 0.246, 0.8622], ["S", "4a", 0.3058, 0.0892, 0.4465], ["S", "4a", 0.3235, 0.4839, 0.343], ["S", "4a", 0.4422, 0.212, -0.0025]], "relaxed_in": "r²SCAN", "starting_structure": "a measured one from the Crystallography Open Database"}, "ground_state": {"method": "r²SCAN", "program": "dft", "energy_above_hull_meV_per_atom": 0, "magnetic_order": "none"}, "notes_on_the_results": {"notes": ["The bands have a gap of 3.23 eV, against a gap of 3.23 eV without spin–orbit coupling.", "Within 0.3 eV of their bottom, the conduction bands have minima at a point near k = (0.48, 0.31, −0.23) (4 valleys) and at Γ (one valley, 0.12 eV higher). Here k is in the reciprocal axes of the conventional cell. Valleys with a barrier of under 15 meV between them count as one."]}, "run_times": {"this_property": ["r²SCAN+SOC single point with band energies, 2 runs (22 atoms, 24 k-points): 52 s (bands at 32 k-points) and 1.9 min (bands at 110 k-points) on 16 vCPUs (AMD EPYC).", "BoltzTraP2, band interpolation and Boltzmann transport (22 atoms, 32 bands, 106 irreducible k-points): 7 s on 4 vCPUs (AMD EPYC).", "BoltzTraP2, band interpolation and search for valleys (22 atoms, 32 bands, 106 irreducible k-points): 3 s on 4 vCPUs (AMD EPYC).", "Together these used 44 vCPU-minutes."]}}